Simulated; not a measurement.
{"formula": "SmCuAl", "space_group": "P-62m", "property": "optical response and colour of a metal", "method": {"name": "r²SCAN", "program": "our DFT code", "known_error": "In our tests on 21 metals, its reflectance near 633 nm missed the measured one by 4 percentage points in the median, but by 19 to 28 in copper, TiN and AuAl₂, and in an earlier test by 38 in VN."}, "notes": ["The spectrum is that of independent particles, without local fields or spin–orbit coupling. The free electrons' damping isn't calculated, but taken as 0.1 eV. The transitions between bands are smeared by 0.1 eV, and their lifetimes, which would smooth peaks and dips, are left out.", "A reflectance is a flat surface's at normal incidence, and the colour is that of its mirror reflection in daylight. They and ε are means over polarisations. The film is free-standing and has that mean ε, and the sunlight is AM1.5G. The sphere is far smaller than the wavelength, and a value for a range is a mean over photon energy.", "r²SCAN puts the filled d bands of Cu too high, so any transitions from them begin too low, in a true metal by some tenths of an eV. The 4f electrons of Sm are held in the core, so every transition from or to them is missing.", "The lowest plasmon is taken as the first energy at which ε₁ rises through zero with an ε₂ under 2, or under 5 if that zero is sharp. The strongest peak of energy loss can lie far higher. Over 8 eV ε₁ often grazes zero, so the plasmon can be many eV wide, and another zero could have counted. Its energy hasn't been tested against measurement.", "The remaining notes are on the crystal's structure and ground state.", "Sm is calculated as trivalent, with its 4f electrons held in the core, so their moment and levels are left out. Its PAW file is pslibrary's, regenerated with an added f projector that was set by agreement with VASP."], "caution": "The crystal's structure or ground state is in some doubt; see the notes after the results.", "structure": {"cell": {"a": 7.132, "c": 4.044}, "sites": [["Sm", "3f", 0.416, 0, 0], ["Cu", "1a", 0, 0, 0], ["Cu", "2d", "1/3", "2/3", 0.5], ["Al", "3g", 0.7706, 0, 0.5]], "relaxed_in": "r²SCAN", "starting_structure": "a calculated one from the Materials Project"}, "values": {"unscreened_plasma_energy_of_free_electrons_eV": 3.04, "least_unscreened_plasma_energy_over_polarisations_eV": 2.65, "polarisation_of_plasmon_and_onset": "along c", "lowest_plasmon_eV": 13.98, "interband_onset_eV": null, "reflectance_percent": {"450 nm": 52, "550 nm": 54, "633 nm": 54, "650 nm": 53}, "permittivity_at_633_nm": {"ε1": 0.9, "ε2": 21}, "interband_ε2": {"0.5 eV": 51, "0.75 eV": 39, "1 eV": 36, "1.25 eV": 28, "1.5 eV": 28, "2 eV": 21, "3 eV": 13, "5 eV": 7.9}, "colour_CIELAB": {"L*": 79, "a*": -1, "b*": 2, "C*": 2}, "sunlight_absorbed_by_an_opaque_piece_percent": 43, "daylight_through_a_10_nm_film_percent": 22, "width_of_hyperbolic_range_eV": 0.0, "absorption_of_a_small_sphere_in_water_um2_per_um3": {"400 to 700 nm": 16, "700 to 1350 nm": 5.2}, "mean_interband_ε2_from_800_to_2500_nm": 35}, "ground_state": {"method": "r²SCAN", "program": "our DFT code", "energy_above_hull_meV_per_atom": 0, "magnetic_order_without_4f_moments": "none"}, "notes_on_the_results": {"notes": ["The free electrons' plasma energy is 3.04 eV (2.7 across c and 3.7 along c). The plasmon is given for light polarised along c, where the crystal conducts best. That polarisation's ε₁ first rises through zero at 1.19 eV, but with an ε₂ of 17 that is too damped to count as a plasmon. The lowest zero that is sharp, or has little loss, is the plasmon at 13.98 eV.", "For light polarised along c, the ε₂ of the transitions between bands is already over 1 at 0.3 eV, the lowest energy that is looked at, so no onset is given. A clear window, in which it stays under 1 just above the plasmon, is looked for only where the plasmon lies under 5 eV.", "The absorption of a small sphere of it in water has no strong, clear peak between 0.5 and 5 eV, but rises to 66 μm² per μm³ by 5 eV. The sphere's plasmon needs ε₁ near −3.5 and a small ε₂.", "From 2.70 eV to 3.34 eV, ε₁ is negative for one polarisation and positive for another, and that is the widest of several such stretches. But to count as hyperbolic it has to be larger in size than ε₂ in both, and no such range is 0.05 eV wide. Within that stretch it comes nearest at 2.88 eV, where ε is −4.5 + 14i across c and 2.5 + 12i along c.", "The remaining notes are on the crystal's structure and ground state.", "Learned potentials relaxed some other structures of this formula and put them higher, and DFT didn't calculate them, so one may still be lower."]}, "run_times": {"this_property": ["Our DFT code, r²SCAN single point with independent-particle optics (9 atoms, 396 k-points, 67 empty bands): 11 min on 4 vCPUs (Intel Xeon 6975P-C)."]}}